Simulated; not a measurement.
{"formula": "RbEuIrH6", "space_group": "F-43m", "property": "Bader charges", "method": {"name": "r²SCAN, with Bader's analysis of the density", "program": "our DFT code", "known_error": "In our tests on over 100 crystals, our DFT code's and VASP's mean charges of an element differed by 0.01 e in the median, and by about 0.3 e at most, in perchlorates, where our DFT code's match a calculation with all the electrons."}, "notes": ["A Bader charge is not an oxidation state: in a salt it's usually smaller, and in an alloy it also counts how the atoms share the space.", "Our own script averages the atoms' charges, and gives any maximum of the density on a bond between two like atoms of a non-metal or metalloid to those atoms.", "The values leave out spin–orbit coupling.", "The remaining notes are on the crystal's structure and ground state.", "r²SCAN can make the volume of a compound of divalent Eu 5% too small.", "r²SCAN puts europium's filled 4f states too high, so the real gap may be much wider than r²SCAN's.", "With spin–orbit coupling a gap in r²SCAN is usually too narrow, so it needn't be nearer the real one than the gap without.", "r²SCAN can choose the wrong magnetic order, or give one to a crystal that really has none."], "structure": {"cell": {"a": 7.87}, "sites": [["Rb", "4a", 0, 0, 0], ["Eu", "4b", 0.5, 0.5, 0.5], ["Ir", "4c", 0.25, 0.25, 0.25], ["H", "24g", 0.0368, 0.25, 0.25]], "relaxed_in": "r²SCAN", "starting_structure": "a calculated one, made by putting other elements into a structure from the Materials Project or the Crystallography Open Database and relaxing it with the learned potential PET-OMat"}, "values": {"mean_charges_e": {"Rb": 0.76, "Eu": 1.55, "Ir": 0.05, "H": -0.39}, "mean_basin_volumes_Å3": {"Rb": 23.2, "Eu": 22.5, "Ir": 19.1, "H": 9.5}}, "ground_state": {"method": "r²SCAN", "program": "our DFT code", "energy_above_hull_meV_per_atom": 10, "magnetic_order": "ferromagnetic"}, "run_times": {"this_property": ["Our DFT code, r²SCAN single point with Bader charges (9 atoms, 8×8×8 k-mesh, spin-polarised): 23 s on 4 vCPUs (Intel Xeon)."]}}